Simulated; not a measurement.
{"formula": "Rb2YBiTe4", "space_group": "P2/m", "property": "refractive index and optical absorption", "method": {"name": "r²SCAN with spin–orbit coupling, by independent particles, with the shift that would give HSE06's gap without the coupling, and without excitons, local fields or phonons", "program": "dft", "known_error": "In our tests it missed 15 measured gaps of compounds of Tl, Pb or Bi by 0.4 eV on average, mostly too low, and eight refractive indices were 4% too high."}, "notes": ["Each transition is smeared by 0.1 eV, which limits how well an onset is placed.", "The remaining notes are on the crystal's structure and ground state.", "Without spin–orbit coupling, the gap in r²SCAN+rVV10 of a compound of Pb, Bi or Po can be far wider than the real one, as it is in PbTe and Bi₂Te₃.", "With spin–orbit coupling a gap in r²SCAN+rVV10 is usually too narrow, so it needn't be nearer the real one than the gap without."], "structure": {"cell": {"a": 7.885, "b": 4.522, "c": 8.824, "beta": 107.09}, "sites": [["Rb", "1a", 0, 0, 0], ["Rb", "1e", 0.5, 0.5, 0], ["Y", "1f", 0, 0.5, 0.5], ["Bi", "1g", 0.5, 0, 0.5], ["Te", "2m", 0.2301, 0, 0.7021], ["Te", "2n", 0.2607, 0.5, 0.2959]], "relaxed_in": "r²SCAN+rVV10", "starting_structure": "a calculated one from the Alexandria database"}, "values": {"refractive_index_at_long_wavelengths": 2.95, "electronic_permittivity": 8.68, "refractive_index_at_589_nm": 3.75, "refractive_index_at_589_nm_by_polarisation": {"nearly perpendicular to the ab plane": 3.18, "along b": 3.92, "at 7° from a": 4.15}, "birefringence_at_long_wavelengths": 0.388, "birefringence_at_589_nm": 0.978, "abbe_number": null, "onset_of_direct_absorption_at_1_per_μm_eV": 1.58, "onset_above_band_gap_eV": 0.09, "onset_of_direct_absorption_at_10_per_μm_eV": 1.9, "direct_absorption_at_589_nm_per_μm": 18, "efficiency_of_an_ideal_solar_cell_0.5_μm_thick_by_direct_absorption_percent": 28.9}, "ground_state": {"method": "r²SCAN+rVV10", "program": "dft", "energy_above_hull_meV_per_atom": 3, "magnetic_order": "none"}, "notes_on_the_results": {"notes": ["Every transition is moved up by 0.24 eV, which without the coupling would make the least direct gap 2.25 eV, as in HSE06. The coupling narrows r²SCAN's least direct gap by 0.71 eV, to 1.30 eV, which the shift makes 1.54 eV. It narrows r²SCAN's band gap by 0.70 eV, and the same change turns the 2.19 eV in HSE06 into 1.49 eV.", "Some polarisation reaches 1 per μm at 1.54 eV, and at 1.72 eV all of them do, a spread of 0.18 eV. The first polarisation lies along b and the last at 28° from c, 90° apart.", "Up to 9 eV, the mean ε₂, smoothed by 0.1 eV, has peaks of 11 at 2.4 eV and 10 at 3.6 eV.", "Light of 589 nm lies above the direct gap, so the index there is the real part of a complex one, which we haven't tested and which can change fast with the wavelength. The mean index doesn't rise from 656 nm to 486, where it is 3.79 and 3.08, so it has no Abbe number.", "Sunlight (AM1.5G) offers 29.2 mA/cm² above the band gap of 1.49 eV, of which a film 500 nm thick on a mirror, with no reflection at its front, absorbs 26.3. With only the radiative loss of a perfect absorber with that gap, a film's efficiency would be 28.9%.", "Without the coupling, by the same functional and shift, absorption would reach 1 per μm at 2.29 eV, which is 0.10 eV above its band gap of 2.19 eV; the spread between polarisations would be 0.33 eV; the index at 589 nm would be 3.41; a film's efficiency would be 15.9%."]}, "run_times": {"this_property": ["r²SCAN single point, 2 runs (8 atoms): 9 s (32 k-points) and 21 s (140 k-points) on 4 vCPUs (Intel Xeon).", "r²SCAN single point with band energies, 2 runs (8 atoms, 32 k-points): 21 s (bands at 88 k-points) and 23 s (bands at 37 k-points) on 4 vCPUs (Intel Xeon).", "HSE06 single point with band energies (8 atoms, 45 k-points, bands at 9 k-points): 38 s on 16 vCPUs (Intel Xeon).", "r²SCAN+SOC single point with band energies (8 atoms, 32 k-points, with a search for the band edges over many further k-points): 5 s on 16 vCPUs (AMD EPYC).", "r²SCAN+SOC single point with independent-particle optics (8 atoms, 48 k-points, 1,296-point k-mesh for the optics, 220 bands): 8.5 min on 16 vCPUs (Intel Xeon).", "r²SCAN single point with independent-particle optics (8 atoms, 48 k-points, 1,296-point k-mesh for the optics, 110 bands): 60 s on 16 vCPUs (Intel Xeon).", "r²SCAN single point with independent-particle optics (8 atoms, 54 k-points, 110 bands, k·p interpolation between the k-points): 57 s on 4 vCPUs (Intel Xeon).", "Together these used 2.9 vCPU-hours."]}}